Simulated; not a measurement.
{"formula": "Mg2Ir2Si", "space_group": "Immm", "property": "electron–phonon coupling and superconductivity", "method": {"name": "An attempt at harmonic phonons and their coupling to the electrons by linear response in PBEsol, with spin–orbit coupling", "program": "dft", "known_error": "In our tests on 11 heavy superconductors it gave 0.4 to 3.4 times the measured transition temperatures, and typically 0.8 times."}, "notes": ["The second relaxation has no spin–orbit coupling.", "It's in PBEsol since we don't run r²SCAN's linear response with spin–orbit coupling."], "structure": {"cell": {"a": 3.659, "b": 5.501, "c": 8.225}, "sites": [["Mg", "4i", 0, 0, 0.2955], ["Ir", "4g", 0, 0.2619, 0], ["Si", "2b", 0, 0.5, 0.5]], "relaxed_in": "r²SCAN", "starting_structure": "a calculated one from the Alexandria database"}, "values": {"electron_phonon_coupling_lambda": null, "superconducting_temperature_K": null}, "ground_state": {"method": "r²SCAN", "program": "dft", "energy_above_hull_meV_per_atom": 12, "magnetic_order": "none"}, "notes_on_the_results": {"notes": ["No value is given. In PBEsol it has an imaginary harmonic phonon, of 8.2i meV at q = (0.5, 0.5, 0.5) in the reciprocal axes of the cell that is given. The crystal may distort, or be held by its atoms' own motion, or the functional may be wrong. In that phonon, Si has 51% of the atoms' mean square displacement, Ir 37% and Mg 12%. That displacement is 51% along b, 36% along a and 13% along c. Of the mean square motion between Si and its nearest neighbours (Ir), 2% is along the bonds and the rest across them. For the linear response, the crystal was first relaxed again in PBEsol, where its volume is 0.6% smaller.", "The remaining notes are on the crystal's structure and ground state.", "The crystal lies 12 meV per atom above another structure of this formula, one from our own calculations in space group C2/m."]}, "run_times": {"this_property": ["PBEsol single point, 2 runs (5 atoms): 5 s (128 k-points) and 10 s (1,080 k-points) on 4 vCPUs (Intel Xeon).", "PBEsol relaxation (5 atoms, 576 k-points, 5 steps): 12 s on 4 vCPUs (Intel Xeon).", "PBEsol+SOC DFPT electron–phonon coupling with its ground state, Boltzmann resistivity and Eliashberg equations, stopped early after an imaginary phonon (5 atoms, 864 k-points, 32-point q-mesh): 7.3 min on 60 vCPUs (Intel Xeon).", "Together these used 7.3 vCPU-hours."]}}